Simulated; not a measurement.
{"formula": "AuInSe2", "space_group": "P4_2/m", "property": "band gap under pressure", "method": {"name": "r²SCAN+rVV10, from cells of slightly less and more volume with the shape and atoms relaxed, at 0 K", "program": "dft", "known_error": "In our tests of r²SCAN on nine mostly stiff crystals without moments, the gap's dE/d ln V was on average 1.0 eV from the measured one and its dE/dP 7 meV per GPa, though a soft crystal's error per GPa can be many times that."}, "notes": ["The slopes leave out spin–orbit coupling, which can change them.", "The remaining notes are on the crystal's structure and ground state.", "The gap in r²SCAN+rVV10 is typically 20 to 30% too narrow, by our tests."], "caution": "Some of these results are doubtful; see the notes after them.", "structure": {"cell": {"a": 5.904, "c": 6.926}, "sites": [["Au", "2c", 0, 0.5, 0], ["In", "2e", 0, 0, 0.25], ["Se", "4j", 0.2753, 0.1963, 0]], "relaxed_in": "r²SCAN+rVV10", "starting_structure": "a calculated one from the Open Quantum Materials Database"}, "values": {"gap_slope_with_pressure_meV_per_GPa": -167, "gap_slope_with_log_volume_eV": 2.62, "least_direct_gap_slope_with_log_volume_eV": 0.77, "hydrostatic_bulk_modulus_GPa": 15.7}, "ground_state": {"method": "r²SCAN+rVV10", "program": "dft", "energy_above_hull_meV_per_atom": 64, "band_gap_eV": 2.38, "band_gap_with_spin_orbit_eV": 2.28, "magnetic_order": "none"}, "notes_on_the_results": {"notes": ["With 2% less and more volume (steps of 0.02 in ln V), and the shape and atoms relaxed, the pressure changes by +0.34 and −0.29 GPa, which is a bulk modulus of 15.7 GPa. Each 1% of volume changes a by 0.40% and c by 0.20%.", "The r²SCAN+rVV10 gap changes by −53 meV when squeezed and by +52 meV when stretched, so dE/d ln V is 2.62 eV and dE/dP is −166.7 meV per GPa.", "The least direct gap changes by −17 meV when squeezed and by +14 meV when stretched, so its dE/d ln V is 0.77 eV and its dE/dP is −49.0 meV per GPa.", "A slope of under 1 eV in the volume is within the method's error, so even its sign is unsure.", "The remaining notes are on the crystal's structure and ground state.", "Another structure of this formula, one from OQMD in space group I-42m, lies 49 meV per atom below the crystal."]}, "run_times": {"this_property": ["r²SCAN+rVV10 relaxation in a fixed cell, 7 runs (8 atoms, 150 k-points): from 5 s (1 step) to 17 s (3 steps) on 16 vCPUs, summing to 72 s.", "r²SCAN+rVV10 single point with band energies, 3 runs (8 atoms, 36 k-points, bands at 34 k-points): 24 to 25 s each on 4 vCPUs (Intel Xeon), summing to 73 s.", "Together these used 24 vCPU-minutes."]}}